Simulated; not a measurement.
{"subject": "A step of wet etching: the Sn–O bond of Sn(OH)₃–OZn(OH)(H₂O)₂, attacked in water by HF₂⁻, with 3 further water molecules", "context": "The cluster is a free molecule that stands for one site of an oxide of In, Ga, Zn or Sn, such as IGZO or ITO, with no lattice to hold it. A metal starts with at most four neighbours here, fewer than it has in many solids, and so may react far more easily than its film. Its levels include its uptake of water, which is taken to be fast, so they aren't like for like with a nonmetal's. It can take up only the case's own few waters, which it shares with any second metal, so it may still have too few. The etchant is met in buffered and dilute HF. Clusters and etchants are crossed systematically, so this needn't be a workable etch, and one step's rate isn't a film's etch rate.", "cluster_smiles": "[OH][Zn](<-[OH2])(<-[OH2])[O:2][Sn:1]([OH])([OH])[OH]", "etchant_smiles": "[F-:3].F", "numbered_atoms": "1 is the centre, 2 leaves it, and 3 or an atom like it attacks. Protons on N, O, S and halogens are free to move, so the names are of the starting forms.", "total_charge": -1, "method": {"search": "A learned potential (OrbMol-v2), with a correction for the solvent that we fitted to DFT, searched at random for the complexes, intermediates and saddles, with protons passing directly or by way of the other molecules. It kept only paths on which the named etchant breaks the named bond, though a water may bind the centre too, and which leave the cluster's other bonds whole. So an attack by another of the molecules, on another bond or on a capping group may be faster. It also left out structures with a further bridge to a metal, which can be much lower. Most of that search ran on a quicker network that we taught to copy the potential, which then refined the lowest. A second search tried more of the waters on each metal, and other ways of sharing them and their protons, at the minima and saddles of the likelier paths, and a third did so again at those that then seemed to decide the barrier. DFT converged those that seemed clearly lower, and ωB97M-V chose among them. B3LYP-D4 binds each of a metal's ligands about 10 kJ/mol more weakly than ωB97M-V. That, and its liking for H₃O⁺, were then allowed for in choosing those forms, the paths and the side wells. All structures are closed shells, so no path by way of radicals, or of the solid's own electrons and holes, was searched.", "structures_and_vibrations": "B3LYP-D4 in PySCF, in a C-PCM continuum of water with SMD's radii (but at least 2 Å for metals), then converged the lowest candidates, followed each saddle downhill to both its ends by relaxations in short steps, and gave the vibrations, by differences of its forces. Its basis is def2-SVP on H to F, and def2-TZVP on heavier atoms without the main groups' f functions, with diffuse functions on N, chalcogens and halogens. Every structure, vibration and energy here is from DFT or beyond. ", "energies": "Final energies are single points by PySCF, in the def2-TZVPD basis with density fitting, in SMD's continuum of water at 25 °C, with SMD18's radii for Br and I and at least 2 Å for each metal. Elements past Kr have def2's scalar-relativistic core potentials, and there is no other relativity, no spin–orbit coupling and no counterpoise correction. The second continuum is C-PCM, with 1.2 times the van der Waals radii (1.32 Å for H, and at least 2.4 Å for metals) and no surface tensions. The values in a vacuum are on the same structures. There most ions with two or more negative charges don't bind their last electrons, which only the basis holds in. CCSD(T) is a composite estimate of its basis limit in a vacuum, with ωB97M-V's solvation energy added: Hartree–Fock in quadruple zeta, MP2's correlation extrapolated from triple and quadruple zeta (both by PySCF), and Psi4's DLPNO-CCSD(T) less its local MP2 in triple zeta, with its normal cut-offs, but for a tight one on pairs and looser ones on triples. The bases are jun-cc-pV(n+d)Z for H, B to F and Al to Cl, cc-pwCVnZ for the d block, and aug-cc-pwCVnZ less its highest diffuse shell for the heavier p block, with core potentials from Cu on. The d block's outer cores and the heavier p block's d shells are correlated, and other cores are frozen. On 14 small reactions of ours, the local approximation was 0.014 eV (0.6% of their mean size) from canonical CCSD(T) on average, and at most 0.04 eV (3%), and bound every complex a little too weakly.", "charges_and_bond_orders": "Charges, Wiberg's bond orders (both in intrinsic atomic orbitals) and frontier levels are ωB97M-V's in SMD. Atoms are numbered by their lines in that point's own structure, and angles are in degrees.", "free_energies": "A free energy adds to each method's energy the zero-point and thermal terms of a rigid rotor and harmonic oscillator, with Grimme's free-rotor entropy for soft modes, at 1 mol/L. Each state is the lowest arrangement that was found for it, with no symmetry number or entropy of conformers, so values are for one bond. Changes of conformer and of hydrogen bonds, the moves of protons away from an intermediate's centre or within the reactants' and products' complexes, and a metal's uptake of water are all taken to be fast.", "barriers_and_rates": "The barrier is the largest rise in free energy along the path, from the separate reactants, their complex, or any intermediate that is reached before that rise's top. B3LYP-D4, with estimated thermal terms, judges which minima off the path are so reached. But where such a minimum seemed deep enough to raise the barrier, and its way in lay within about 30 kJ/mol of that top, ωB97M-V at 25 °C settles it for all methods. Every method's barrier is along the path that is lowest by ωB97M-V, which needn't be its own lowest. Rates are Eyring's, with no tunnelling or recrossing. The continuum is that of pure water at 25 °C at every temperature, which is a rough stand-in for a hot or concentrated bath, and its own entropy is counted in the energy. Bringing molecules together costs a gas's entropy here, so a barrier from the separate reactants probably grows too fast with temperature, by roughly 15 kJ/mol in 100 K, and these rates give no reliable activation energy."}, "known_errors": "These calculations missed their check against measurements, in every method. On 31 measured rates of molecules in water, ωB97M-V's barriers are 13 kJ/mol (17%) off on average, which is over a hundredfold in rate. It orders 49 of 53 clearly different pairs of molecules' rates rightly, but its differences are about as far off as the measured ones are large. Against 19 etch rates of Si, Ge and their compounds, each taken as one site's barrier, it's 27 kJ/mol (30%) off, and orders only 16 of 21 clear pairs rightly, so it doesn't predict selectivities. Its 22 activation energies are 30 kJ/mol (51%) too low on average. No molecule tested an oxidation, fluoride's attack on Si, or any bond of Si or Ge but Si–O, and nothing tested HfO₂, ZrO₂, a low-k film or any III–V compound but AlN. For metals, ωB97M-V's barriers are 15 kJ/mol (29%) too low on average for eight exchanges on dissolved Al and Ga. Against nine etch rates of metals' oxides they are 44 (54%) too low, and order only 8 of 14 clear pairs rightly. In our own tests, three new searches in place of the one, with an earlier and less thorough way of following them up, moved 102 barriers by 4 kJ/mol (6%) on average, 13 of them by over 10, and by at most 26. Converging and vibrating the structures again in a triple-zeta basis on every atom moved 21 smaller cases' barriers by 1.2 kJ/mol (1.4%) on average, and by at most 4. The forces leave out the grid's response. Adding it, on a finer grid, moved 34 structures' free energies by 0.3 kJ/mol on average (0.4% of a typical barrier), and by at most 3.", "separate_reactants": {"about": "The zero of every level is the cluster alone at 1 mol/L, and the etchant together with its waters at 1 mol/L, each in the continuum. Its metal has taken up no more water there, so the other levels include any that it then binds. The etchant's waters are arranged as in a further search, for forms with fewer hydrogen bonds, whose softer vibrations lower the free energy. ", "cluster": {"centre": "Sn6", "centre's_charge": 1.97, "centre's_neighbours": [{"atoms": "Sn6–O5", "group": "O(Zn), which leaves", "length_ang": 1.933, "bond_order": 0.9, "charge": -1.22, "hydrogen_bonds_accepted": 0}, {"atoms": "Sn6–O7", "group": "OH", "length_ang": 1.982, "bond_order": 0.71, "charge": -0.91, "hydrogen_bonds_accepted": 0, "angle_from_the_leaving_atom": 121}, {"atoms": "Sn6–O8", "group": "OH", "length_ang": 2.014, "bond_order": 0.61, "charge": -0.91, "hydrogen_bonds_accepted": 1, "angle_from_the_leaving_atom": 104}, {"atoms": "Sn6–O9", "group": "OH", "length_ang": 2.008, "bond_order": 0.62, "charge": -0.9, "hydrogen_bonds_accepted": 1, "angle_from_the_leaving_atom": 104}], "highest_filled_eV": -10.259, "lowest_empty_eV": -0.176}, "etchant_with_its_waters": {"molecules": "HF₂⁻ + 3 H₂O", "highest_filled_eV": -11.33, "imaginary_modes_counted_as_real_per_cm": ["52i"]}}, "mechanism": "binding first: the metal takes a new group, beside its waters or in place of one, and the bond breaks afterwards", "lowest_path_found": [{"point": "the reactants' complex", "molecules": "SnZnH₁₅O₁₀⁺ + 2 F⁻", "free_energy_at_25_C_kJ_per_mol": {"ωB97M-V": -91.3, "PBE0-D3(BJ)": -82.2, "r²SCAN-D4": -107.4, "LC-ωPBE-D3(BJ)": -85.6, "ωB97M-V in C-PCM": -116.6}, "energy_without_thermal_terms_by_ωB97M-V_kJ_per_mol": -184.3, "centre": "Sn6", "centre's_charge": 1.93, "centre's_neighbours": [{"atoms": "Sn6–O5", "group": "OH(Zn), which leaves", "length_ang": 2.101, "bond_order": 0.47, "charge": -1.0, "hydrogen_bonds_accepted": 0}, {"atoms": "Sn6–O3", "group": "OH₂", "length_ang": 2.279, "bond_order": 0.29, "charge": -0.75, "hydrogen_bonds_accepted": 0, "angle_from_the_leaving_atom": 84}, {"atoms": "Sn6–O7", "group": "OH", "length_ang": 2.042, "bond_order": 0.58, "charge": -0.98, "hydrogen_bonds_accepted": 0, "angle_from_the_leaving_atom": 173}, {"atoms": "Sn6–O8", "group": "OH", "length_ang": 2.046, "bond_order": 0.57, "charge": -0.98, "hydrogen_bonds_accepted": 0, "angle_from_the_leaving_atom": 91}, {"atoms": "Sn6–O9", "group": "OH", "length_ang": 2.071, "bond_order": 0.51, "charge": -0.92, "hydrogen_bonds_accepted": 1, "angle_from_the_leaving_atom": 87}, {"atoms": "Sn6–O12", "group": "OH", "length_ang": 2.074, "bond_order": 0.5, "charge": -0.91, "hydrogen_bonds_accepted": 1, "angle_from_the_leaving_atom": 89}]}, {"point": "saddle 1", "what": "Between the two ends of its descents, Sn6–F11 forms.", "unstable_mode_per_cm": "84i", "that_mode_mostly_changes": ["Sn6–F11"], "free_energy_at_25_C_kJ_per_mol": {"ωB97M-V": -60.8, "PBE0-D3(BJ)": -43.5, "r²SCAN-D4": -72.5, "LC-ωPBE-D3(BJ)": -48.8, "ωB97M-V in C-PCM": -80.2}, "energy_without_thermal_terms_by_ωB97M-V_kJ_per_mol": -157.7, "centre": "Sn6", "centre's_charge": 1.94, "centre's_neighbours": [{"atoms": "Sn6–O5", "group": "OH(Zn), which leaves", "length_ang": 2.069, "bond_order": 0.51, "charge": -0.96, "hydrogen_bonds_accepted": 0}, {"atoms": "Sn6–O7", "group": "OH", "length_ang": 2.02, "bond_order": 0.61, "charge": -0.97, "hydrogen_bonds_accepted": 0, "angle_from_the_leaving_atom": 105}, {"atoms": "Sn6–O8", "group": "OH", "length_ang": 2.033, "bond_order": 0.6, "charge": -0.96, "hydrogen_bonds_accepted": 0, "angle_from_the_leaving_atom": 145}, {"atoms": "Sn6–O9", "group": "OH", "length_ang": 2.043, "bond_order": 0.59, "charge": -0.98, "hydrogen_bonds_accepted": 0, "angle_from_the_leaving_atom": 91}, {"atoms": "Sn6–F11", "group": "F", "length_ang": 2.893, "bond_order": 0.08, "charge": -0.71, "hydrogen_bonds_accepted": 3, "angle_from_the_leaving_atom": 74}, {"atoms": "Sn6–O12", "group": "OH", "length_ang": 2.062, "bond_order": 0.53, "charge": -0.9, "hydrogen_bonds_accepted": 1, "angle_from_the_leaving_atom": 82}]}, {"point": "intermediate 1", "what": "an intermediate with the bond whole, and a new group other than water on the metal", "molecules": "SnZnH₁₃O₉F + F⁻ + H₂O", "free_energy_at_25_C_kJ_per_mol": {"ωB97M-V": -116.7, "PBE0-D3(BJ)": -104.8, "r²SCAN-D4": -130.3, "LC-ωPBE-D3(BJ)": -110.7, "ωB97M-V in C-PCM": -142.1}, "energy_without_thermal_terms_by_ωB97M-V_kJ_per_mol": -208.2, "centre": "Sn6", "centre's_charge": 1.95, "centre's_neighbours": [{"atoms": "Sn6–O5", "group": "OH(Zn), which leaves", "length_ang": 2.118, "bond_order": 0.44, "charge": -0.99, "hydrogen_bonds_accepted": 0}, {"atoms": "Sn6–O7", "group": "OH", "length_ang": 2.073, "bond_order": 0.51, "charge": -0.93, "hydrogen_bonds_accepted": 1, "angle_from_the_leaving_atom": 84}, {"atoms": "Sn6–O8", "group": "OH", "length_ang": 2.076, "bond_order": 0.5, "charge": -0.92, "hydrogen_bonds_accepted": 1, "angle_from_the_leaving_atom": 84}, {"atoms": "Sn6–O9", "group": "OH", "length_ang": 2.092, "bond_order": 0.47, "charge": -0.91, "hydrogen_bonds_accepted": 1, "angle_from_the_leaving_atom": 93}, {"atoms": "Sn6–F10", "group": "F", "length_ang": 2.049, "bond_order": 0.42, "charge": -0.71, "hydrogen_bonds_accepted": 0, "angle_from_the_leaving_atom": 87}, {"atoms": "Sn6–O12", "group": "OH", "length_ang": 2.053, "bond_order": 0.56, "charge": -0.98, "hydrogen_bonds_accepted": 0, "angle_from_the_leaving_atom": 177}]}, {"point": "saddle 2", "what": "Between the two ends of its descents, H28 moves from O14 to O5.", "unstable_mode_per_cm": "502i", "that_mode_mostly_changes": ["O14–H28", "O5–H28"], "free_energy_at_25_C_kJ_per_mol": {"ωB97M-V": -70.0, "PBE0-D3(BJ)": -69.9, "r²SCAN-D4": -93.4, "LC-ωPBE-D3(BJ)": -68.8, "ωB97M-V in C-PCM": -80.2}, "energy_without_thermal_terms_by_ωB97M-V_kJ_per_mol": -155.7, "note": "By ωB97M-V, with the thermal terms, it lies under a neighbouring minimum, and so is no barrier from that side.", "centre": "Sn6", "centre's_charge": 1.97, "centre's_neighbours": [{"atoms": "Sn6–O5", "group": "OH₂(Zn), which leaves", "length_ang": 2.325, "bond_order": 0.27, "charge": -0.83, "hydrogen_bonds_accepted": 0}, {"atoms": "Sn6–O7", "group": "OH", "length_ang": 2.036, "bond_order": 0.59, "charge": -0.98, "hydrogen_bonds_accepted": 0, "angle_from_the_leaving_atom": 175}, {"atoms": "Sn6–O8", "group": "OH", "length_ang": 2.053, "bond_order": 0.54, "charge": -0.9, "hydrogen_bonds_accepted": 1, "angle_from_the_leaving_atom": 84}, {"atoms": "Sn6–O9", "group": "OH", "length_ang": 2.07, "bond_order": 0.5, "charge": -0.9, "hydrogen_bonds_accepted": 1, "angle_from_the_leaving_atom": 86}, {"atoms": "Sn6–F11", "group": "F", "length_ang": 2.059, "bond_order": 0.41, "charge": -0.67, "hydrogen_bonds_accepted": 1, "angle_from_the_leaving_atom": 83}, {"atoms": "Sn6–O12", "group": "OH", "length_ang": 2.031, "bond_order": 0.6, "charge": -0.97, "hydrogen_bonds_accepted": 0, "angle_from_the_leaving_atom": 84}], "other_changing_bonds": [{"atoms": "O5–H28", "length_ang": 1.18, "bond_order": 0.45}, {"atoms": "O14–H28", "length_ang": 1.243, "bond_order": 0.39}]}, {"point": "intermediate 2", "what": "an intermediate with the bond whole, and a new group other than water on the metal", "molecules": "SnZnH₁₁O₈F + F⁻ + 2 H₂O", "free_energy_at_25_C_kJ_per_mol": {"ωB97M-V": -67.7, "PBE0-D3(BJ)": -65.4, "r²SCAN-D4": -86.0, "LC-ωPBE-D3(BJ)": -64.4, "ωB97M-V in C-PCM": -77.4}, "energy_without_thermal_terms_by_ωB97M-V_kJ_per_mol": -160.2, "centre": "Sn6", "centre's_charge": 1.97, "centre's_neighbours": [{"atoms": "Sn6–O5", "group": "OH₂(Zn), which leaves", "length_ang": 2.457, "bond_order": 0.2, "charge": -0.78, "hydrogen_bonds_accepted": 0}, {"atoms": "Sn6–O7", "group": "OH", "length_ang": 2.028, "bond_order": 0.6, "charge": -0.96, "hydrogen_bonds_accepted": 0, "angle_from_the_leaving_atom": 82}, {"atoms": "Sn6–O8", "group": "OH", "length_ang": 2.039, "bond_order": 0.56, "charge": -0.9, "hydrogen_bonds_accepted": 1, "angle_from_the_leaving_atom": 84}, {"atoms": "Sn6–O9", "group": "OH", "length_ang": 2.058, "bond_order": 0.52, "charge": -0.9, "hydrogen_bonds_accepted": 1, "angle_from_the_leaving_atom": 83}, {"atoms": "Sn6–F11", "group": "F", "length_ang": 2.058, "bond_order": 0.41, "charge": -0.67, "hydrogen_bonds_accepted": 1, "angle_from_the_leaving_atom": 83}, {"atoms": "Sn6–O12", "group": "OH", "length_ang": 2.028, "bond_order": 0.6, "charge": -0.97, "hydrogen_bonds_accepted": 0, "angle_from_the_leaving_atom": 176}]}, {"point": "saddle 3", "what": "Between the two ends of its descents, Sn6–O5 breaks.", "unstable_mode_per_cm": "61i", "that_mode_mostly_changes": ["O5–Sn6"], "free_energy_at_25_C_kJ_per_mol": {"ωB97M-V": -60.0, "PBE0-D3(BJ)": -59.6, "r²SCAN-D4": -75.1, "LC-ωPBE-D3(BJ)": -58.1, "ωB97M-V in C-PCM": -70.4}, "energy_without_thermal_terms_by_ωB97M-V_kJ_per_mol": -149.2, "centre": "Sn6", "centre's_charge": 1.99, "centre's_neighbours": [{"atoms": "Sn6–O5", "group": "OH₂(Zn), which leaves", "length_ang": 3.325, "bond_order": 0.04, "charge": -0.83, "hydrogen_bonds_accepted": 0}, {"atoms": "Sn6–O7", "group": "OH", "length_ang": 2.011, "bond_order": 0.64, "charge": -0.94, "hydrogen_bonds_accepted": 0, "angle_from_the_leaving_atom": 67}, {"atoms": "Sn6–O8", "group": "OH", "length_ang": 2.026, "bond_order": 0.59, "charge": -0.89, "hydrogen_bonds_accepted": 1, "angle_from_the_leaving_atom": 80}, {"atoms": "Sn6–O9", "group": "OH", "length_ang": 2.051, "bond_order": 0.55, "charge": -0.89, "hydrogen_bonds_accepted": 1, "angle_from_the_leaving_atom": 79}, {"atoms": "Sn6–F11", "group": "F", "length_ang": 2.054, "bond_order": 0.42, "charge": -0.66, "hydrogen_bonds_accepted": 1, "angle_from_the_leaving_atom": 86}, {"atoms": "Sn6–O12", "group": "OH", "length_ang": 2.004, "bond_order": 0.65, "charge": -0.95, "hydrogen_bonds_accepted": 0, "angle_from_the_leaving_atom": 173}]}, {"point": "the products' complex", "molecules": "SnH₄O₄F₂²⁻ + ZnH₇O₄⁺ + 2 H₂O", "free_energy_at_25_C_kJ_per_mol": {"ωB97M-V": -107.9, "PBE0-D3(BJ)": -101.6, "r²SCAN-D4": -122.9, "LC-ωPBE-D3(BJ)": -104.8, "ωB97M-V in C-PCM": -128.6}, "energy_without_thermal_terms_by_ωB97M-V_kJ_per_mol": -198.1, "centre": "Sn6", "centre's_charge": 1.99, "centre's_neighbours": [{"atoms": "Sn6–O5", "group": "OH₂(Zn), which leaves", "length_ang": 4.064, "bond_order": 0, "charge": -0.85, "hydrogen_bonds_accepted": 0}, {"atoms": "Sn6–O7", "group": "OH", "length_ang": 2.081, "bond_order": 0.48, "charge": -0.86, "hydrogen_bonds_accepted": 2}, {"atoms": "Sn6–O8", "group": "OH", "length_ang": 2.061, "bond_order": 0.53, "charge": -0.92, "hydrogen_bonds_accepted": 1}, {"atoms": "Sn6–O9", "group": "OH", "length_ang": 2.074, "bond_order": 0.5, "charge": -0.91, "hydrogen_bonds_accepted": 1}, {"atoms": "Sn6–F10", "group": "F", "length_ang": 2.043, "bond_order": 0.43, "charge": -0.7, "hydrogen_bonds_accepted": 0}, {"atoms": "Sn6–F11", "group": "F", "length_ang": 2.042, "bond_order": 0.43, "charge": -0.7, "hydrogen_bonds_accepted": 0}, {"atoms": "Sn6–O14", "group": "OH", "length_ang": 2.077, "bond_order": 0.5, "charge": -0.9, "hydrogen_bonds_accepted": 1}]}], "barrier": {"at_25_C_kJ_per_mol": {"ωB97M-V": 66.8, "PBE0-D3(BJ)": 60.3, "r²SCAN-D4": 65.0, "LC-ωPBE-D3(BJ)": 65.1, "ωB97M-V in C-PCM": 84.0}, "range_over_the_methods_kJ_per_mol": 23.7, "that_range_as_percent_of_ωB97M-V's_barrier": 35, "by_ωB97M-V_it_runs": "from intermediate 3, a side well that is reached more easily than that top, to saddle 3", "its_parts_by_ωB97M-V_kJ_per_mol": {"energy_in_a_vacuum": 94.3, "the_continuum": -26.5, "zero_point_energy": -0.7, "thermal_enthalpy": -2.0, "minus_T_times_entropy": 1.7}, "the_same_rise_by_the_structures'_B3LYP-D4_kJ_per_mol": 62.3}, "rates": [{"celsius": 25, "barrier_by_ωB97M-V_kJ_per_mol": 66.8, "log10_of_the_rate_per_second_with_1_mol_per_L_of_etchant": {"ωB97M-V": 1.1, "PBE0-D3(BJ)": 2.2, "r²SCAN-D4": 1.4, "LC-ωPBE-D3(BJ)": 1.4, "ωB97M-V in C-PCM": -1.9}}, {"celsius": 80, "barrier_by_ωB97M-V_kJ_per_mol": 67.4, "log10_of_the_rate_per_second_with_1_mol_per_L_of_etchant": {"ωB97M-V": 2.9, "PBE0-D3(BJ)": 3.9, "r²SCAN-D4": 3.2, "LC-ωPBE-D3(BJ)": 3.1, "ωB97M-V in C-PCM": 0.4}}], "another_path": {"mechanism": "binding first: the metal takes a new group, beside its waters or in place of one, and the bond breaks afterwards", "points": ["the reactants' complex", "saddle 1", "intermediate 1", {"point": "saddle 4", "what": "Between the two ends of its descents, Sn6–O5 breaks.", "unstable_mode_per_cm": "88i", "that_mode_mostly_changes": ["O5–Sn6"], "free_energy_at_25_C_kJ_per_mol": {"ωB97M-V": -56.1, "PBE0-D3(BJ)": -55.4, "r²SCAN-D4": -71.4, "LC-ωPBE-D3(BJ)": -54.6, "ωB97M-V in C-PCM": -74.5}, "energy_without_thermal_terms_by_ωB97M-V_kJ_per_mol": -149.5, "centre": "Sn6", "centre's_charge": 1.98, "centre's_neighbours": [{"atoms": "Sn6–O5", "group": "OH(Zn), which leaves", "length_ang": 3.096, "bond_order": 0.07, "charge": -1.05, "hydrogen_bonds_accepted": 2}, {"atoms": "Sn6–O7", "group": "OH", "length_ang": 2.04, "bond_order": 0.56, "charge": -0.89, "hydrogen_bonds_accepted": 1, "angle_from_the_leaving_atom": 79}, {"atoms": "Sn6–O8", "group": "OH", "length_ang": 2.008, "bond_order": 0.64, "charge": -0.95, "hydrogen_bonds_accepted": 0, "angle_from_the_leaving_atom": 169}, {"atoms": "Sn6–O9", "group": "OH", "length_ang": 2.003, "bond_order": 0.65, "charge": -0.97, "hydrogen_bonds_accepted": 0, "angle_from_the_leaving_atom": 60}, {"atoms": "Sn6–F11", "group": "F", "length_ang": 2.047, "bond_order": 0.43, "charge": -0.7, "hydrogen_bonds_accepted": 0, "angle_from_the_leaving_atom": 84}, {"atoms": "Sn6–O12", "group": "OH", "length_ang": 2.062, "bond_order": 0.52, "charge": -0.91, "hydrogen_bonds_accepted": 1, "angle_from_the_leaving_atom": 91}]}, "the products' complex"], "barrier_at_25_C_kJ_per_mol": {"ωB97M-V": 70.7, "PBE0-D3(BJ)": 64.5, "r²SCAN-D4": 68.7, "LC-ωPBE-D3(BJ)": 68.7, "ωB97M-V in C-PCM": 79.9}}, "other_minima": [{"point": "intermediate 3", "what": "an intermediate with the bond whole, and a new group other than water on the metal", "molecules": "SnZnH₉O₇F₂⁻ + 3 H₂O", "free_energy_at_25_C_kJ_per_mol": {"ωB97M-V": -126.8, "PBE0-D3(BJ)": -119.9, "r²SCAN-D4": -140.1, "LC-ωPBE-D3(BJ)": -123.3, "ωB97M-V in C-PCM": -154.4}, "energy_without_thermal_terms_by_ωB97M-V_kJ_per_mol": -217.0, "centre": "Sn6", "centre's_charge": 2.0, "centre's_neighbours": [{"atoms": "Sn6–O5", "group": "OH(Zn), which leaves", "length_ang": 2.102, "bond_order": 0.44, "charge": -1.0, "hydrogen_bonds_accepted": 0}, {"atoms": "Sn6–O7", "group": "OH", "length_ang": 2.064, "bond_order": 0.52, "charge": -0.92, "hydrogen_bonds_accepted": 1, "angle_from_the_leaving_atom": 88}, {"atoms": "Sn6–O8", "group": "OH", "length_ang": 2.053, "bond_order": 0.54, "charge": -0.92, "hydrogen_bonds_accepted": 1, "angle_from_the_leaving_atom": 89}, {"atoms": "Sn6–O9", "group": "OH", "length_ang": 2.073, "bond_order": 0.5, "charge": -0.92, "hydrogen_bonds_accepted": 1, "angle_from_the_leaving_atom": 91}, {"atoms": "Sn6–F10", "group": "F", "length_ang": 2.038, "bond_order": 0.44, "charge": -0.7, "hydrogen_bonds_accepted": 0, "angle_from_the_leaving_atom": 176}, {"atoms": "Sn6–F11", "group": "F", "length_ang": 2.039, "bond_order": 0.43, "charge": -0.7, "hydrogen_bonds_accepted": 0, "angle_from_the_leaving_atom": 87}]}], "ways_into_side_wells": [{"from": "intermediate 1", "to": "intermediate 3", "point": "saddle 5", "what": "Between the two ends of its descents, Sn6–F11 forms.", "unstable_mode_per_cm": "98i", "that_mode_mostly_changes": ["Sn6–F11"], "free_energy_at_25_C_kJ_per_mol": {"ωB97M-V": -65.6, "PBE0-D3(BJ)": -60.9, "r²SCAN-D4": -79.4, "LC-ωPBE-D3(BJ)": -60.5, "ωB97M-V in C-PCM": -86.4}, "energy_without_thermal_terms_by_ωB97M-V_kJ_per_mol": -162.6, "centre": "Sn6", "centre's_charge": 1.98, "centre's_neighbours": [{"atoms": "Sn6–O5", "group": "OH(Zn), which leaves", "length_ang": 2.107, "bond_order": 0.45, "charge": -0.99, "hydrogen_bonds_accepted": 0}, {"atoms": "Sn6–O7", "group": "OH", "length_ang": 2.019, "bond_order": 0.6, "charge": -0.9, "hydrogen_bonds_accepted": 1, "angle_from_the_leaving_atom": 94}, {"atoms": "Sn6–O8", "group": "OH", "length_ang": 2.019, "bond_order": 0.6, "charge": -0.91, "hydrogen_bonds_accepted": 1, "angle_from_the_leaving_atom": 87}, {"atoms": "Sn6–O9", "group": "OH", "length_ang": 1.995, "bond_order": 0.68, "charge": -0.94, "hydrogen_bonds_accepted": 0, "angle_from_the_leaving_atom": 92}, {"atoms": "Sn6–F10", "group": "F", "length_ang": 2.04, "bond_order": 0.44, "charge": -0.7, "hydrogen_bonds_accepted": 0, "angle_from_the_leaving_atom": 176}, {"atoms": "Sn6–F11", "group": "F", "length_ang": 2.849, "bond_order": 0.09, "charge": -0.69, "hydrogen_bonds_accepted": 3, "angle_from_the_leaving_atom": 75}]}], "net_reaction": {"about": "That bond's reaction with the neutral reagent, between separate molecules in the continuum with no explicit water, each at 1 mol/L but for water, which is pure. Against eight measured equilibria, ωB97M-V's net reactions are 28 kJ/mol (109%) too favourable for the four in which HF replaces a borate's OH, and 6 (47%) off on average for the rest. Against the NBS tables (Wagman et al., J. Phys. Chem. Ref. Data 11, Suppl. 2, 1982), ωB97M-V in SMD hydrates a lone HF 14 kJ/mol (43%) too weakly, and a water 4 kJ/mol (16%) too strongly, which by itself makes the side with HF too high.", "smiles": "F + [OH][Zn](<-[OH2])(<-[OH2])[O][Sn]([OH])([OH])[OH] >> [OH][Sn]([OH])([OH])[F] + [OH][Zn]([OH])(<-[OH2])<-[OH2]", "free_energy_at_25_C_kJ_per_mol": {"ωB97M-V": -26.1, "PBE0-D3(BJ)": -21.2, "r²SCAN-D4": -22.7, "LC-ωPBE-D3(BJ)": -27.4, "CCSD(T)": -21.7, "ωB97M-V in C-PCM": -11.2}, "energy_without_thermal_terms_by_ωB97M-V_kJ_per_mol": 7.5}, "other_saddles_or_held_points": {"about": "These are the structures' own B3LYP-D4 energies, with no thermal terms, above the reactants' complex. None is on the paths above.", "list": [{"between": ["the products' complex", "intermediate 3"], "is_a_saddle": true, "energy_kJ_per_mol": 41.9, "changing_bonds_ang": ["O–Sn 3.05"]}]}, "starts_in_the_search": 10492, "series": ["Sn(OH)₃ bound to a metal through O, in which what changes is the group that leaves", "Sn(OH)₃–OZn(OH)(H₂O)₂ with each etchant"], "structures_ang": {"the separate cluster": ["O 1.098 -1.063 3.352", "Zn 0.649 -0.524 1.598", "O 0.234 1.559 1.479", "O -1.304 -1.234 1.210", "O 1.498 -0.805 -0.123", "Sn 0.524 -0.113 -1.642", "O 1.264 -0.214 -3.478", "O -1.283 -0.991 -1.502", "O 0.291 1.840 -1.240", "H 2.000 -0.791 3.575", "H 0.158 1.841 0.530", "H -0.598 1.819 1.905", "H -2.008 -0.744 1.663", "H -1.501 -1.165 0.239", "H 1.357 -1.136 -3.773", "H -1.971 -0.546 -2.026", "H -0.407 2.266 -1.766"], "the reactants' complex": ["O 1.056 2.388 -0.516", "Zn -0.618 1.152 -0.985", "O -0.165 -2.642 1.366", "O 0.470 0.163 -2.433", "O -0.320 0.216 0.768", "Sn 1.365 -0.960 1.206", "O 2.857 -2.300 1.589", "O 1.090 -0.654 3.211", "O 2.511 0.738 0.903", "F -4.019 1.933 -1.432", "F -2.324 -1.571 0.766", "O 1.428 -1.543 -0.783", "O -1.728 2.784 -1.478", "O -2.364 -0.038 -1.355", "H 1.539 2.707 -1.293", "H -0.222 -2.976 2.276", "H -1.103 -2.290 1.130", "H 0.917 -0.568 -1.874", "H -0.104 -0.298 -3.065", "H 3.114 -2.256 2.523", "H 0.369 -0.021 3.350", "H 3.357 0.519 0.482", "H 1.702 1.806 0.001", "H 2.268 -1.979 -0.991", "H -1.130 -0.324 0.920", "H -1.595 3.549 -0.897", "H -2.738 2.531 -1.448", "H -3.138 0.595 -1.352", "H -2.474 -0.664 -0.589"], "saddle 1": ["O -1.213 -1.986 0.514", "Zn -0.748 0.041 1.013", "O -2.760 0.715 0.875", "O -1.078 -0.181 3.097", "O -0.497 0.416 -1.045", "Sn 1.094 -0.233 -2.199", "O 0.281 -0.624 -4.007", "O 2.998 -0.942 -2.175", "O 1.631 1.689 -2.633", "F -3.477 0.499 3.263", "F 2.248 1.228 0.015", "O 0.533 -2.063 -1.430", "O 0.140 1.999 1.242", "O 1.280 -0.716 1.337", "H -0.584 -2.141 -0.258", "H -3.161 0.697 1.811", "H -2.832 1.630 0.561", "H -2.054 0.044 3.286", "H -0.939 -1.091 3.400", "H 0.380 0.138 -4.599", "H 3.614 -0.229 -2.405", "H 2.000 1.999 -1.784", "H -2.107 -2.074 0.149", "H 1.259 -2.704 -1.450", "H -0.622 1.367 -1.194", "H 1.018 1.856 0.771", "H 0.361 2.216 2.161", "H 1.408 -1.530 0.824", "H 1.825 -0.021 0.859"], "intermediate 1": ["O -1.052 2.627 0.269", "Zn 0.693 1.457 -0.167", "O 2.437 0.411 -0.742", "O -0.092 1.176 -2.055", "O 0.016 -0.003 1.033", "Sn -1.656 -1.203 0.532", "O -0.310 -2.776 0.651", "O -2.676 0.604 0.501", "O -1.337 -0.991 -1.525", "F -2.034 -1.345 2.541", "F 4.036 1.736 0.770", "O -3.296 -2.377 0.147", "O 1.918 2.938 0.517", "O 2.088 -2.268 -0.410", "H -1.758 1.907 0.374", "H 3.176 0.755 -0.161", "H 2.346 -0.567 -0.594", "H -0.747 1.853 -2.285", "H -0.622 0.303 -1.934", "H -0.735 -3.617 0.424", "H -3.378 0.588 -0.168", "H -0.834 -1.747 -1.865", "H -0.999 3.073 1.128", "H -3.725 -2.622 0.981", "H 0.749 -0.567 1.320", "H 2.851 2.516 0.701", "H 1.615 3.351 1.340", "H 2.147 -2.718 -1.266", "H 1.180 -2.494 -0.056"], "saddle 2": ["O 1.889 0.105 2.859", "Zn 0.363 -0.077 1.750", "O -0.639 1.607 1.296", "O -1.099 -1.394 2.213", "O 0.638 -0.607 -0.248", "Sn -1.198 -1.057 -1.603", "O -2.717 -1.401 -2.915", "O -2.028 0.575 -0.675", "O -1.871 -2.264 -0.061", "F 1.083 3.152 0.214", "F -0.266 0.289 -2.852", "O -0.033 -2.566 -2.304", "O 2.940 2.495 2.064", "O 1.665 1.294 -1.334", "H 2.492 -0.644 2.745", "H -1.225 1.309 0.533", "H 0.001 2.277 0.898", "H -1.434 -1.818 1.340", "H -0.818 -2.119 2.792", "H -3.381 -0.696 -2.862", "H -2.899 0.341 -0.316", "H -1.639 -3.193 -0.215", "H 2.605 1.611 2.367", "H 0.374 -2.316 -3.148", "H 1.228 -1.376 -0.330", "H 2.285 2.779 1.386", "H 1.433 2.108 -0.753", "H 1.205 0.303 -0.741", "H 1.046 1.286 -2.097"], "intermediate 2": ["O 1.946 -0.004 2.924", "Zn 0.391 -0.154 1.856", "O -0.589 1.536 1.429", "O -1.003 -1.562 2.228", "O 0.639 -0.675 -0.179", "Sn -1.340 -0.973 -1.606", "O -0.214 -2.494 -2.335", "O -2.053 0.624 -0.557", "O -1.981 -2.160 -0.053", "F 1.095 3.094 0.380", "F -0.333 0.351 -2.818", "O -2.956 -1.102 -2.824", "O 3.063 2.329 2.042", "O 1.733 1.291 -1.327", "H 2.495 -0.798 2.859", "H -1.197 1.267 0.675", "H 0.058 2.209 1.029", "H -1.713 -1.282 2.826", "H -1.446 -1.826 1.341", "H 0.278 -2.201 -3.119", "H -2.231 1.361 -1.161", "H -1.794 -3.095 -0.234", "H 2.714 1.462 2.374", "H -2.817 -1.778 -3.505", "H 1.168 -1.483 -0.299", "H 2.362 2.649 1.427", "H 1.484 2.054 -0.722", "H 1.183 0.101 -0.619", "H 1.056 1.261 -2.033"], "saddle 3": ["O 1.829 0.202 3.220", "Zn 0.539 -0.168 1.872", "O -0.495 1.469 1.342", "O -0.876 -1.604 2.101", "O 1.188 -0.778 0.046", "Sn -1.580 -0.963 -1.786", "O -0.144 -2.238 -2.382", "O -2.012 0.666 -0.661", "O -2.117 -2.057 -0.136", "F 1.134 3.010 0.199", "F -0.662 0.372 -3.049", "O -3.199 -1.309 -2.915", "O 3.038 2.352 1.983", "O 1.560 1.197 -1.600", "H 2.438 -0.542 3.334", "H -1.113 1.179 0.611", "H 0.134 2.137 0.905", "H -1.540 -1.419 2.783", "H -1.386 -1.778 1.237", "H -0.086 -2.986 -1.767", "H -1.974 1.451 -1.231", "H -2.049 -3.010 -0.307", "H 2.647 1.573 2.453", "H -3.086 -0.958 -3.814", "H 1.912 -1.420 0.003", "H 2.356 2.608 1.317", "H 0.772 1.087 -2.171", "H 1.406 -0.032 -0.607", "H 1.368 1.958 -0.980"], "the products' complex": ["O 2.942 -0.536 3.507", "Zn 1.599 -0.266 2.195", "O 0.434 1.348 2.631", "O 2.072 -0.024 0.251", "O 0.128 -1.678 2.045", "Sn -1.719 0.723 -0.664", "O -1.083 -1.197 -0.173", "O -1.682 0.190 -2.655", "O 0.224 1.439 -0.790", "F -3.650 0.070 -0.527", "F -2.454 2.569 -1.136", "O 1.231 -2.055 -1.323", "O 0.703 -0.571 -3.625", "O -1.783 1.209 1.354", "H 3.562 -1.224 3.226", "H -1.807 -1.826 -0.318", "H 0.854 2.201 2.439", "H 1.942 -0.854 -0.282", "H 1.373 0.599 -0.155", "H -0.452 1.337 2.111", "H -2.071 0.890 -3.201", "H 0.273 2.313 -0.373", "H -0.493 -1.677 2.790", "H 1.180 -1.594 -2.193", "H 0.349 -1.846 -0.923", "H 1.268 0.216 -3.648", "H -0.177 -0.244 -3.282", "H -0.421 -1.499 1.206", "H -2.343 1.985 1.510"], "saddle 4": ["O -1.841 1.154 2.365", "Zn -0.942 -0.053 1.045", "O -1.619 0.633 -0.722", "O -1.593 -1.975 1.079", "O 0.979 -0.134 0.997", "Sn 1.322 -1.787 -1.599", "O 0.163 -3.053 -0.495", "O 1.857 -2.638 -3.338", "O 2.132 0.038 -1.443", "F -0.962 3.391 1.853", "F 2.904 -2.614 -0.596", "O -0.405 -0.985 -2.389", "O 1.579 2.442 1.760", "O -1.024 3.242 -0.745", "H -1.653 0.938 3.292", "H -1.160 0.088 -1.435", "H -1.371 1.592 -0.845", "H -0.961 -2.466 0.453", "H -2.490 -2.109 0.733", "H 0.734 -3.632 0.035", "H 2.684 -3.135 -3.238", "H 1.888 0.273 -0.517", "H -1.500 2.122 2.207", "H -1.051 -1.678 -2.596", "H 1.347 -0.766 1.631", "H 0.679 2.836 1.820", "H 1.411 1.503 1.497", "H -0.984 3.360 0.246", "H -0.121 3.412 -1.055"], "intermediate 3": ["O 2.050 2.483 -0.469", "Zn 1.010 0.928 -0.857", "O -0.936 1.192 -1.397", "O 1.637 -0.235 -2.413", "O 0.816 -0.312 0.679", "Sn -0.809 -1.539 1.201", "O 0.217 -3.136 0.391", "O -1.756 0.093 2.012", "O -1.735 -1.160 -0.615", "F -2.310 -2.774 1.813", "F 0.137 -1.862 2.978", "O 0.862 -2.722 -2.142", "O -1.812 2.492 0.775", "O 0.584 3.770 1.316", "H 2.190 3.025 -1.259", "H -0.289 -3.956 0.501", "H -1.326 1.774 -0.683", "H 1.375 -1.207 -2.312", "H 2.597 -0.224 -2.550", "H -1.331 0.283 -1.195", "H -2.579 -0.165 2.454", "H -1.484 -1.836 -1.263", "H 1.361 -0.086 1.447", "H 0.632 -2.917 -1.183", "H 1.547 -3.364 -2.382", "H -0.981 2.954 1.046", "H -1.811 1.635 1.281", "H 0.964 3.557 2.181", "H 1.179 3.310 0.646"], "saddle 5": ["O 1.727 2.366 -1.314", "Zn 0.776 0.716 -1.216", "O -1.178 0.782 -1.818", "O 1.492 -0.997 -2.056", "O 0.532 0.046 0.652", "Sn -0.990 -1.286 1.241", "O -1.682 -1.549 -0.637", "O -1.974 0.331 1.942", "O 0.187 -2.166 2.591", "F -2.482 -2.503 1.916", "F 0.666 -2.798 -0.516", "O 2.616 -2.476 1.180", "O -2.113 2.375 0.102", "O 0.219 3.853 0.291", "H 1.762 2.703 -2.221", "H -1.018 -2.152 -1.031", "H -1.611 1.431 -1.188", "H 1.167 -1.778 -1.483", "H 1.192 -1.168 -2.962", "H -1.510 -0.107 -1.507", "H -2.846 0.084 2.288", "H 1.109 -2.238 2.256", "H 1.382 -0.208 1.046", "H 1.949 -2.680 0.471", "H 3.072 -3.312 1.355", "H -1.310 2.937 0.233", "H -2.074 1.687 0.812", "H 0.128 4.745 -0.074", "H 0.814 3.360 -0.352"]}, "run_times": ["search by a learned potential (OrbMol-v2) plus a model of solvation (29 atoms): 1,123 s on 32 vCPUs (AMD EPYC).", "convergence of saddles, with the descents to their ends, by B3LYP-D4 in C-PCM water, in PySCF, 8 runs (29 atoms): 630 to 999 s each on 16 vCPUs (AMD EPYC, Intel Xeon).", "relaxation of the lowest candidates by B3LYP-D4 in C-PCM water, in PySCF, 9 runs (29 atoms): 225 to 725 s each on 16 vCPUs (AMD EPYC, Intel Xeon).", "search by a learned potential (OrbMol-v2) plus a model of solvation, 6 runs (11 to 29 atoms): 84 to 2,082 s each on 16 vCPUs (AMD EPYC, Intel Xeon).", "vibrations by B3LYP-D4 in C-PCM water, in PySCF, 13 runs (29 atoms): 874 to 1,202 s each on 32 vCPUs (AMD EPYC, Intel Xeon).", "def2-TZVPD single points in PySCF, in four functionals in SMD water, and in ωB97M-V also in C-PCM and a vacuum, 17 runs (29 atoms): 764 to 1,249 s each on 8 vCPUs (AMD EPYC, Intel Xeon).", "relaxation of the lowest candidates by B3LYP-D4 in C-PCM water, in PySCF (17 atoms): 304 s on 8 vCPUs (AMD EPYC).", "vibrations by B3LYP-D4 in C-PCM water, in PySCF (17 atoms): 449 s on 16 vCPUs (AMD EPYC).", "relaxation of the lowest candidates by B3LYP-D4 in C-PCM water, in PySCF, 7 runs (2 to 12 atoms): 12 to 191 s each on 4 vCPUs (AMD EPYC, Intel Xeon).", "vibrations by B3LYP-D4 in C-PCM water, in PySCF, 6 runs (2 to 12 atoms): 7 to 200 s each on 4 vCPUs (AMD EPYC, Intel Xeon).", "def2-TZVPD single points in PySCF, in four functionals in SMD water, and in ωB97M-V also in C-PCM and a vacuum, 6 runs (2 to 17 atoms): 11 to 752 s each on 4 vCPUs (AMD EPYC, Intel Xeon).", "search by a learned potential (OrbMol-v2) plus a model of solvation, 2 runs (2 to 8 atoms): 11 to 213 s each on 4 vCPUs (AMD EPYC)."]}